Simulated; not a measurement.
{"step": "CH3C(C)CCH* → CH3CC* + CHC*", "face": "Ru(0001)", "about": "Part of a network of reactions for the thermal atomic layer deposition of Ru on itself. The slab was cut from the crystal at rev-vdW-DF2's lattice (a = 2.711, c = 4.276 Å), and is 6.4 Å thick, with its lowest 50% of atoms held. In rev-vdW-DF2's tests of this slab with Cl, CO and an adatom, a finer k-mesh than the energies' moved an energy of adsorption by up to 0.01 eV (0.5%), a wider cell (where the site was the same) by 0.01 eV (0.6%), and more held layers by 0.07 eV (3.3%), where the percentages are of those energies' mean size.", "method": "Plane-wave PAW DFT in our DFT code. rev-vdW-DF2 made the structures and vibrations, from starts that learned potentials proposed, and r²SCAN+rVV10, optB88-vdW and RPBE are single points on those structures. optB88-vdW is close kin to rev-vdW-DF2, so their agreement shows little, and RPBE has no dispersion, so it binds large fragments too weakly. A star marks what is adsorbed. Each fragment is alone in its cell on a clean face, where a film that grows is crowded and rough. Energies are electronic, with no zero-point energy unless they say so. The slab is Ru64, with its lowest 32 atoms held, in a cell of 1.02 nm² by 25 Å, with a dipole correction. Its k-mesh is 2×2 shifted for structures and 3×3 shifted for energies, which are extrapolated from a Gaussian smearing of 0.2 eV. Each energy had a search for lower electronic states. rev-vdW-DF2's also tested for a magnet, and the other methods have spin only where it found one. Wavenumbers are with the slab held still, so by the reduced mass the stretch of a bond to one of its atoms is too low, by up to about half where that atom is much the lighter. Reactants and products are each at their lowest found, and apart, from runs that aren't among those timed here. Atoms count as bonded within 1.22 times the sum of their covalent radii plus 0.1 Å, and hollows of different stacking aren't told apart.", "search": "The learned potential PET-MAD began 18 scans and 40 guesses with the bonds half made, and refined the lowest, which it also tried at 24 other places. Another learned potential climbed from 32 copies of the lowest tops. DFT tried 4 of the lowest paths, and a lower one may exist. Moves between sites and conformers are taken to be faster than the step. One calculator jumped between all these structures, which is the likely cause of any warning on its trajectory's energy.", "known_errors": ["Against 15 barriers of small molecules on Ru, Rh, Ir and NiAl, derived from measurements (three are those of functionals that match molecular beams, one of them RPBE), the mean absolute error was 0.41 eV (46% of the mean size) in rev-vdW-DF2, 0.50 (55%) in r²SCAN+rVV10, 0.35 (39%) in optB88-vdW and 0.16 (18%) in RPBE. On average rev-vdW-DF2 put the 7 from the gas 0.56 eV (77%) too low, the 5 splittings on the surface 0.29 eV (31%) too low and the 3 recombinations 0.28 eV (22%) too high. In rev-vdW-DF2, 29 differences between them of over 0.2 eV (0.87 on average) were 58% off, and 86% had the right sign. So rev-vdW-DF2 missed our pass mark (0.2 eV and 25%, with differences under 50% off and 85% right in sign). RPBE met it. Trends between faces are barely tested. No measured case had a halogen, a precursor or a large ligand, or was on Mo or a silicide.", "A random 162 steps were searched again on PET-MAD alone, about three times as hard and from another seed. In rev-vdW-DF2 its top was over 0.1 eV lower (about 14% of a typical barrier) in 24, and that much higher in 11. Only 10 of the lower ones were converged saddles that lead to the products, and those were at most 0.5 eV lower.", "As a test of the program alone, VASP made r²SCAN+rVV10 single points on the same structures for 1099 steps of smaller fragments without spin. Its barriers differed from our DFT code's by a mean 0.004 eV (0.6% of their mean size), and by at most 0.03."], "outcome": "The top is a saddle that was converged on DFT's forces, with a negative curvature along its mode. DFT relaxations from its two sides gave the structures before and after it. Those could stop at 0.05 eV/Å, so either may be a shelf and no true minimum.", "top_above_the_reactants_eV": {"rev-vdW-DF2": 1.25, "r²SCAN+rVV10": 1.25, "optB88-vdW": 1.32, "RPBE": 1.33, "range": "0.08 eV, 6% of their mean size (0.07 eV without RPBE)"}, "reaction_energy_eV": {"rev-vdW-DF2": 0.06, "r²SCAN+rVV10": -0.05, "optB88-vdW": 0.12, "RPBE": 0.09, "range": "0.17 eV, of values near zero (0.17 eV without RPBE)", "signs": "differ"}, "rates": {"about": "By transition-state theory, at kT/h over the highest in free energy of the top and the two sides, with no tunnelling, diffusion or count of equivalent paths. Where two fragments meet, a constant is per site, and is to be multiplied by both coverages. The adsorbate's atoms vibrate harmonically on a rigid slab, with imaginary modes and those under 50 cm⁻¹ raised to that, which understates the entropy of what is loosely bound.", "°C": [200, 300, 400], "forward": {"rev-vdW-DF2_zero_point_change_to_the_top_eV": -0.09, "rev-vdW-DF2_prefactor_over_the_top_at_300_°C_per_s": "1.4e+13", "log10_rate_constant_per_s": {"rev-vdW-DF2": [0.7, 2.9, 4.5], "r²SCAN+rVV10": [0.6, 2.9, 4.5], "optB88-vdW": [0.0, 2.3, 4.0], "RPBE": [-0.2, 2.2, 3.9], "range": [0.9, 0.7, 0.6], "range_without_RPBE": [0.7, 0.6, 0.5]}}, "backward": {"rev-vdW-DF2_zero_point_change_to_the_top_eV": 0.0, "rev-vdW-DF2_prefactor_over_the_top_at_300_°C_per_s": "4.0e+12", "log10_rate_constant_per_s": {"rev-vdW-DF2": [-0.1, 2.2, 3.7], "r²SCAN+rVV10": [-1.3, 1.2, 2.9], "optB88-vdW": [-0.1, 2.1, 3.7], "RPBE": [-0.6, 1.7, 3.3], "range": [1.2, 1.0, 0.8], "range_without_RPBE": [1.2, 1.0, 0.8]}}}, "in_rev-vdW-DF2": {"apart": {"CH3C(C)CCH*": "C to 3 Ru; C to 1 Ru; C to 2 Ru (×2)", "CHC*": "C to 3 Ru (×2)", "CH3CC*": "C to 3 Ru (×2)"}, "along_the_path": {"before": {"eV_against_the_top_on_the_structures_mesh": -0.8, "parting_C2–C7_Å": 1.45, "bonded": "C to 3 Ru; C to 1 Ru; C to 2 Ru (×2)"}, "top": {"eV_against_the_top_on_the_structures_mesh": 0.0, "parting_C2–C7_Å": 1.92, "bonded": "C to 3 Ru (×3); C to 2 Ru"}, "after": {"eV_against_the_top_on_the_structures_mesh": -1.02, "parting_C2–C7_Å": 4.17, "bonded": "C to 3 Ru (×4)"}}, "at_the_top": {"bonds_to_the_slab_Å": {"C1–Ru(s)": [1.96, 2.09, 2.1], "C2–Ru(s)": [2.28, 2.4], "C7–Ru(s)": [2.03, 2.04, 2.12], "C8–Ru(s)": [2.19, 2.24, 2.29]}, "own_bonds_Å": {"C1–C2": 1.37, "C2–C3": 1.5, "C3–H4": 1.1, "C3–H5": 1.1, "C3–H6": 1.1, "C2–C7": 1.92, "C7–C8": 1.4, "C8–H9": 1.09}, "bader_charge_e": -1.19, "bader_charges_e": {"C1": -0.49, "C2": -0.15, "C3": 0.07, "H4": 0.04, "H5": 0.03, "H6": 0.03, "C7": -0.47, "C8": -0.34, "H9": 0.09}, "work_function_eV": {"clean": 5.3, "with_it": 4.57}, "d_band_centre_of_the_bonded_atoms_when_clean_eV": -1.46, "largest_move_of_a_slab_atom_Å": 0.16, "wavenumbers_cm-1": "362i 99 161 201 258 276 295 312 387 415 457 521 549 721 902 920 979 1025 1216 1342 1404 1418 1430 2933 3003 3029 3033", "structure_Å": "C1 0.00 0.00 1.31; C2 -1.11 0.55 1.91; C3 -1.59 0.50 3.32; H4 -1.49 -0.53 3.69; H5 -2.65 0.80 3.39; H6 -0.99 1.16 3.96; C7 -1.57 2.30 1.29; C8 -2.68 3.09 1.62; H9 -3.06 3.30 2.63; Ru(s) -1.53 -0.75 0.09; Ru(s) 1.31 -0.77 0.08; Ru(s) -0.05 1.69 0.09; Ru(s) -2.96 1.55 0.02; Ru(s) -1.46 4.03 0.07; Ru(s) -4.12 3.96 0.07"}}, "run_times": ["a search for a fragment's poses with the learned potential PET-MAD (73 atoms): 189 s on 16 vCPUs (AMD EPYC).", "a search for a step's saddles with the learned potential PET-MAD (73 atoms): 348 s on 16 vCPUs (AMD EPYC).", "rev-vdW-DF2 search for a saddle and its ends in our DFT code, with the learned potential PET-MAD choosing the steps, 2 runs (73 atoms): 479 to 824 s each on 16 vCPUs (AMD EPYC).", "rev-vdW-DF2 relaxation of a slab in our DFT code (64 atoms): 29 s on 16 vCPUs (AMD EPYC).", "rev-vdW-DF2 single point on a slab in our DFT code, with a search for lower electronic states, 3 runs (64 to 73 atoms): 18 to 319 s each on 16 vCPUs (AMD EPYC).", "r²SCAN+rVV10 single point on a slab in our DFT code, with a search for lower electronic states, 2 runs (64 to 73 atoms): 115 to 154 s each on 16 vCPUs (AMD EPYC).", "optB88-vdW single point on a slab in our DFT code, with a search for lower electronic states, 2 runs (64 to 73 atoms): 35 to 52 s each on 16 vCPUs (AMD EPYC).", "RPBE single point on a slab in our DFT code, with a search for lower electronic states, 2 runs (64 to 73 atoms): 31 to 40 s each on 16 vCPUs (AMD EPYC).", "searches for saddles and their ends with a learned potential, and not DFT (73 atoms): 20 s on one shared H100.", "rev-vdW-DF2 force constants of an adsorbate by finite differences in our DFT code, 2 runs (73 atoms): 297 to 386 s each on 16 vCPUs (AMD EPYC)."]}